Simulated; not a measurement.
{"formula": "InCrF4", "space_group": "C2/m", "property": "electric field gradients and quadrupole couplings", "method": {"name": "r²SCAN+U+rVV10 (U = 1 eV on Cr)", "program": "dft", "known_error": "In our tests on 74 crystals, none a known magnet or with a U, 83 quadrupole couplings lay typically 10% from the measured ones, but small ones can be far off, and in four salts with nearly degenerate d orbitals Fe's Mössbauer splittings were mostly 1.6 to 3 times too large."}, "notes": ["The gradients are for atoms at rest. Vzz is the tensor's principal value of largest size. A coupling is the size of eQVzz/h, for the isotope's tabulated quadrupole moment Q (Stone, IAEA, INDC(NDS)-0833, 2021). A site's number counts its element's sites in the structure's order.", "Spin–orbit coupling is left out, which can move the gradients at and beside In. In our tests it moved some heavy elements' by next to nothing, and Bi's in Bi₂Se₃ by over half.", "The gradients are those of the magnetic state, whose order, uneven filling of the orbitals or slight distortion can give a site a gradient or an asymmetry that the structure's symmetry forbids. Where it makes a site's atoms differ, the largest is given. An NQR line leaves out the hyperfine field of that order, which would split it.", "The remaining notes are on the crystal's structure and ground state.", "In our tests on five chlorides and bromides, the gap in r²SCAN with a U was up to 1.5 eV too narrow. We have tested no fluoride, whose gap may be several eV too narrow.", "r²SCAN+U+rVV10 can choose the wrong magnetic order, or give one to a crystal that really has none."], "caution": "Some of these results are doubtful; see the notes after them.", "structure": {"cell": {"a": 12.94, "b": 5.898, "c": 5.102, "beta": 99.91}, "sites": [["In", "4i", 0.2332, 0, 0.7016], ["Cr", "4g", 0, 0.2503, 0], ["F", "4i", 0.021, 0, 0.2473], ["F", "4i", 0.4753, 0, 0.7527], ["F", "8j", 0.1446, 0.2507, 0.9801]], "relaxed_in": "r²SCAN+U+rVV10 (U = 1 eV on Cr)", "starting_structure": "a calculated one from the Alexandria database"}, "values": {"sites": {"In": {"Vzz_1e21_V_per_m2": -5.21, "asymmetry": 0.9, "Vzz_axis": "along c", "isotope": "115In", "quadrupole_coupling_size_MHz": 97.2, "highest_NQR_line_MHz": 15.1}, "Cr": {"Vzz_1e21_V_per_m2": -4.16, "asymmetry": 0.61, "isotope": "53Cr", "quadrupole_coupling_size_MHz": 15.1, "highest_NQR_line_MHz": 8.01}, "F1": {"Vzz_1e21_V_per_m2": -8.57, "asymmetry": 0.72}, "F2": {"Vzz_1e21_V_per_m2": -8.53, "asymmetry": 0.73}, "F3": {"Vzz_1e21_V_per_m2": 7.75, "asymmetry": 0.72}}}, "ground_state": {"method": "r²SCAN+U+rVV10", "program": "dft", "energy_above_hull_meV_per_atom": 49, "magnetic_order": "ferromagnetic", "kind_of_order_is_decided_in_this_method": false}, "notes_on_the_results": {"notes": ["By Löwdin's projections, In's p orbital along the axis of Vzz holds 0.30 electrons, and the two across it 0.23 each on average. These counts move charge from anions to cations, so they compare only between sites with like neighbours, and to about 0.03 electron. In our tests an imbalance of under 0.2 electron followed the gradient poorly.", "Where the asymmetry is near 1, Vzz's sign and axis say little.", "The remaining notes are on the crystal's structure and ground state.", "The crystal's relaxation moved far from the starting structure.", "The crystal's relaxation began in space group P-1 with 12 atoms in the primitive cell, and ended within 0.03 Å of the higher symmetry of space group C2/m.", "Another structure of this formula, one from Alexandria in space group C2/c, lies 47 meV per atom below the crystal.", "The magnetic order is undecided, since the lowest states are too close to rank with confidence.", "The gap depends on the order: in r²SCAN+U+rVV10 and on the same k-points, another state, with opposed spins and no net moment, has a gap that is 0.18 eV wider."]}, "run_times": {"this_property": ["r²SCAN+U+rVV10 single point with electric field gradients (12 atoms, 240 k-points, spin-polarised): 42 s on 16 vCPUs (AMD EPYC).", "r²SCAN+U+rVV10 single point (12 atoms, 240 k-points, spin-polarised): 39 s on 16 vCPUs (AMD EPYC).", "Together these used 22 vCPU-minutes."]}}